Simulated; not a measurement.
{"formula": "KMgF3", "space_group": "Pm-3m", "property": "the electronic and static permittivities, Born charges and optical vibrations at Γ", "method": {"name": "the dielectric response, starting from the crystal as relaxed in r²SCAN+rVV10", "program": "our DFT code", "run_in": "r²SCAN+rVV10", "as_run": ["Our DFT code calculated the response to a field by perturbation theory in r²SCAN, and the vibrations at Γ from displacements in r²SCAN+rVV10, for the relaxed crystal."], "by_quantity": ["birefringence: r²SCAN, of the electrons alone, at long wavelengths; in size", "electronic permittivity: r²SCAN", "refractive index: r²SCAN, of the electrons alone, at long wavelengths"], "in_general": "Perturbation theory gives the electronic permittivity and, except in most magnets, the Born charges. Where it can't take the ground state's functional, another stands in. Harmonic vibrations give the ions' part. Against measurements, r²SCAN's electronic permittivity was typically 5% off (HSE06's 2%), at worst 31% high or 66% low, and the top frequency 3%. Across 120 crystals, r²SCAN's static permittivity was typically 4% off below 20, and 21% above. Our DFT code gives the electrons' response and force constants. A repeat uses VASP. Our own scripts take slopes where runs give only forces or Berry phases, impose symmetry and sum rules, find the modes, and apply Gonze and Lee's formulas."}, "notes": ["Our DFT code calculated the response to a field by perturbation theory in r²SCAN, and the vibrations at Γ from displacements in r²SCAN+rVV10, for the relaxed crystal."], "values": {"electronic_permittivity": "2.03 (in r²SCAN)", "static_permittivity": 5.9, "refractive_index": "1.426 (in r²SCAN)", "birefringence": "0 (in r²SCAN)", "lowest_optical_vibration_at_Γ_in_cm⁻¹": 165, "highest_vibration_at_Γ_without_the_longitudinal_shift_in_cm⁻¹": 491, "highest_vibration_at_Γ_with_the_longitudinal_shift_in_cm⁻¹": 580}, "structure": {"cell": {"a": 3.962}, "sites": [["K", "1a", 0, 0, 0], ["Mg", "1b", 0.5, 0.5, 0.5], ["F", "3c", 0, 0.5, 0.5]], "relaxed_in": "r²SCAN+rVV10", "starting_structure": "a measured one from the Crystallography Open Database"}, "notes_on_the_results": {"notes": ["Electronic permittivity ε∞, with the ions held: 2.03. Well below the gap and above the vibrations, the mean gives a refractive index of 1.426.", "Born charges in e, as means over directions: K +1.18, Mg +2.00, F −1.06.", "Static permittivity, with the ions free and the cell held: 5.95. Of the 3.91 that the ions add to the mean, 2.10 comes from the vibration at 165 cm⁻¹ (kinetic energy 67% K and 27% F), 1.26 from that at 294 cm⁻¹ (57% F and 42% Mg) and 0.56 from that at 491 cm⁻¹ (69% F and 31% Mg). The polar vibrations' mean frequency, weighted by what each adds and taken over inverse squares, is 204 cm⁻¹.", "Optical vibrations at Γ, without the longitudinal shift, in cm⁻¹: 165* (×3), 198 (×3), 294* (×3), 491* (×3). Those marked * are infrared-active. The lowest one's kinetic energy is 67% K and 27% F, and the highest one's 69% F and 31% Mg. With the field that a long polar wave brings, the highest frequency in any direction is 580 cm⁻¹, and that vibration's kinetic energy is 52% F and 46% Mg."]}, "run_times": {"this_calculation": ["Our DFT code, r²SCAN+rVV10 finite-difference Γ-point phonons with their ground state (5 atoms, 128 k-points): 87 s on 4 vCPUs (AMD EPYC).", "Our DFT code, r²SCAN DFPT permittivity and Born charges with their ground state (5 atoms, 128 k-points): 5 s on 4 vCPUs (AMD EPYC).", "Together these used 6.1 vCPU-minutes."]}}